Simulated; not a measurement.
{"formula": "Cs3K2TlF6", "space_group": "C2/m", "property": "effective masses", "method": {"name": "r²SCAN without spin–orbit coupling or phonons, as the bare bands' conductivity masses, averaged over each edge's carriers at 300 K", "program": "The DFT code and BoltzTraP2 26.3.1"}, "notes": ["A carrier's mass is the harmonic mean over directions.", "The distance to the next band is the least at one k-point, among the states within 0.1 eV of the edge.", "Spin–orbit coupling on its heavy atoms can change the masses markedly.", "Values are capped at 50 mₑ. A heavier mass is only rough, and the interpolation's noise can make it far too light.", "Coordinates of k are in the reciprocal axes of the conventional cell.", "The remaining notes are on the crystal's structure and ground state.", "Without spin–orbit coupling, the gap in r²SCAN of a halide of Tl or Pb is typically about 10% too narrow.", "With spin–orbit coupling a gap in r²SCAN is usually too narrow, so it needn't be nearer the real one than the gap without."], "caution": "Some of these results are doubtful; see the notes after them.", "structure": {"cell": {"a": 17.597, "b": 4.029, "c": 8.091, "beta": 103.49}, "sites": [["Cs", "2a", 0, 0, 0], ["Cs", "4i", 0.3345, 0, 0.6666], ["K", "4i", 0.3319, 0, 0.1639], ["Tl", "2c", 0, 0, 0.5], ["F", "4i", 0.1639, 0, 0.6044], ["F", "4i", 0.1736, 0, 0.0678], ["F", "4i", 0.4907, 0, 0.2576]], "relaxed_in": "r²SCAN", "starting_structure": "a calculated one from the Alexandria database"}, "values": {"electron_mass_mₑ": 0.91, "electron_masses_by_direction_mₑ": {"along c": 0.52, "along b": 0.81, "normal to the bc plane": 7.6}, "electron_density_of_states_mass_mₑ": 1.2, "effective_density_of_conduction_states_at_300_K_per_cm3": 3.5e+19, "conduction_bottom_at": "zone-boundary point k = (1, 0, −0.5)", "distance_to_the_next_conduction_band_eV": 0.72, "hole_mass_mₑ": 3.7, "hole_masses_by_direction_mₑ": {"along b": 1.5, "along c": 7.9, "normal to the bc plane": "over 50"}, "hole_density_of_states_mass_mₑ": 5.4, "effective_density_of_valence_states_at_300_K_per_cm3": 3.2e+20, "valence_top_at": "zone-boundary point k = (0.5, 0.5, −0.5)", "distance_to_the_next_valence_band_eV": 1.26}, "ground_state": {"method": "r²SCAN", "program": "dft", "energy_above_hull_meV_per_atom": 32, "magnetic_order": "none"}, "notes_on_the_results": {"notes": ["Holes, whose edge lies at the zone-boundary point k = (0.5, 0.5, −0.5): 1.48 mₑ along b, 7.91 along c and 89 normal to the bc plane, with a harmonic mean of 3.69. Their density-of-states mass, with all bands and valleys, is 5.45 mₑ. At the edge's own wavevector, the next band lies 1.37 eV lower. Among the states within 0.1 eV of the edge, that vertical distance falls to about 1.26 eV."], "on_the_method": {"known_error": "We have no test on bands as narrow as its holes', whose masses depend strongly on the functional, and whose real carriers often hop as small polarons."}}, "run_times": {"this_property": ["r²SCAN single point with band energies, 5 runs (12 atoms, 36 k-points): from 6 s (bands at 58 k-points) to 16 s (bands at 284 k-points) on 16 vCPUs, summing to 59 s.", "r²SCAN single point with band energies (12 atoms, 36 k-points, bands at 1 k-point): 9 s on 4 vCPUs (Intel Xeon).", "BoltzTraP2, band interpolation and Boltzmann transport (12 atoms, 3 bands, 563 irreducible k-points): 6 s on 4 vCPUs (AMD EPYC).", "Together these used 17 vCPU-minutes."]}}